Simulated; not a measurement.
{"material": "amorphous SiO₂/largely crystalline HfO₂ with an oxide layer of 75% Tb and 25% Y", "family": "dipole layers between amorphous silica and largely crystalline hafnia", "design": {"dopant": "Tb", "codopant": "Y", "share": 25}, "added_cations_1e14_per_cm2": {"Tb": 5.44, "Y": 1.81}, "method": "Learned potentials made this structure. NEP89 quenched the two films, and PET-MAD relaxed them, and then, with every mass set to 25 u, melted the middle of the stack at 5000 K, held it at 3200 K for 4.5 ps, cooled it to 1400 K in 9 ps and then to 100 K, and relaxed it. r²SCAN in our DFT code at 500 eV (PAW, Γ point, dipole correction) then relaxed it for up to 12 steps, towards 0.12 eV/Å. Atoms tagged 0 stayed where the potentials put them, and those tagged 2 moved as one body. The undoped stacks' and crystalline oxides' values were calculated beforehand in our DFT code, with the same PAW files. A threshold shift is the vacuum step of a blank, which is the same stack with a layer of HfO₂, less this stack's. The learned potential is poor for open 4f shells, so it melted Y in place of Tb, and only the DFT relaxation tells the two apart. There Tb is trivalent, with its 4f electrons held in the core, so their levels are left out of the gap.", "check_against_measurements": "This method missed its check: for six elements, differences between mean shifts were 0.32 V off, where 0.25 was allowed and predicting no change gives 0.44. That supports a large change's direction, and not its size. The other quantities are unchecked. No measured shift was compared for Tb. Measured with Y alone, in other stacks: −0.14 V for 0.1 nm of its oxide, and −0.22 V for 0.7 nm (Zheng et al., IEEE Transactions on Electron Devices, 2022).", "limits": "There is no silicon channel, gate metal or fixed charge, and the layer was put at the interface by hand. The potentials have no explicit long-range electrostatics. PET-MAD's energies favour large dipoles more than r²SCAN's do, so it probably exaggerates differences between layers. The slab's free faces can set its gap. The melt's height is fixed by an assumed volume for each oxide, which the added thickness mostly repeats.", "note": "This is one small glass. Its step scatters from glass to glass by 0.6 to 1.2 V, depending on the layer, so only the mean of many is a prediction. A state's shares are as our DFT code divides it among the atoms, and another division would give other shares.", "caution": "Some of these results are doubtful; see the notes after them.", "zero_of_the_shifts": "The blank only adds HfO₂ to HfO₂, which should shift nothing, yet its vacuum step lies 0.26 ± 0.05 V from that of the stack with no layer, for an unknown cause. So the zero of these shifts is unsure by about that much, and those from the blank were mostly more negative than the measured ones.", "threshold_shift_of_all_cells_V": {"mean": -0.45, "standard_error": 0.07, "cells": 126, "mean_from_the_stack_with_no_layer": -0.193}, "r2SCAN": {"vacuum_step_hafnia_less_silica_eV": -0.786, "slab_gap_eV": 4.287, "highest_filled_state_shares": {"O": 0.96, "Si": 0.0, "Hf": 0.04, "Tb": 0.0, "Y": 0.0}, "lowest_empty_state_shares": {"O": 0.43, "Si": 0.0, "Hf": 0.56, "Tb": 0.01, "Y": 0.0}, "threshold_shift_V": -1.005, "largest_force_left_eV_per_angstrom": 0.08, "dopants": {"Tb": {"effective_coordination_number": 5.67, "oxygen_bond_angstrom": 2.316, "share_of_its_oxygens_on_Si": 0.33, "share_of_its_oxygens_on_Hf": 0.7}, "Y": {"effective_coordination_number": 5.35, "oxygen_bond_angstrom": 2.259, "share_of_its_oxygens_on_Si": 0.33, "share_of_its_oxygens_on_Hf": 0.67}}, "Si_O_Si_bridges": 44, "oxygens_on_one_Si": 9, "O_O_bonds": 0}, "structure_from_the_learned_potentials": {"cell_angstrom": [10.5, 10.5, 29.0], "elements": "O O Si O Si O Si O O O O Si O Si O O Si O O O O O O Si O O O O Si O O O Si Si Si O O Si O O Si O Si O O Si Si O O Si O Si Si O Si Si O O O O O O O O O O O Si O O Si Si Hf O O Hf O Hf Hf O O O O O O Hf O Hf O O O O O Hf Hf O Hf Hf O O Hf Hf O O Hf Hf Hf O O Hf O Hf O O O O O O Hf Hf O O O Hf O Hf O O O O O O O O O O O O Hf O O O Hf Hf O Tb Tb O Tb O Y O O Tb O Tb O Y O O O O O Tb", "tags": "11100011000100101010111111001111011110100100110001010000101110011011010122222211221222221121222212211121121121211122221212121121112111112112112111111111111111111111", "positions_angstrom": [[8.07, 3.445, 10.342], [3.88, 5.578, 9.811], [0.397, 6.236, 10.812], [10.055, 2.446, 8.985], [4.059, 4.326, 6.035], [10.076, 6.903, 7.827], [5.103, 6.374, 10.499], [7.573, 1.106, 12.516], [9.13, 8.247, 5.948], [6.52, 6.773, 7.79], [8.006, 0.011, 5.88], [3.624, 10.227, 11.908], [5.602, 4.932, 5.969], [1.937, 6.441, 5.727], [1.149, 7.276, 9.795], [5.473, 0.71, 6.618], [6.069, 6.431, 13.169], [7.048, 4.171, 8.022], [7.191, 7.384, 12.485], [9.766, 10.467, 7.733], [8.917, 0.503, 10.25], [5.454, 7.812, 9.827], [3.805, 0.385, 10.372], [2.843, 1.417, 9.533], [5.299, 3.365, 9.526], [9.663, 6.964, 11.6], [3.003, 5.303, 5.189], [2.064, 6.485, 7.352], [8.87, 0.404, 11.843], [9.24, 4.335, 13.822], [2.854, 3.059, 9.689], [4.819, 6.392, 12.109], [3.913, 1.186, 6.462], [8.37, 7.898, 11.515], [6.769, 4.065, 9.604], [5.247, 2.208, 13.637], [1.316, 5.721, 12.028], [9.46, 9.825, 6.243], [7.992, 5.959, 15.505], [7.665, 1.368, 8.075], [1.809, 9.397, 5.985], [8.006, 8.037, 9.934], [6.841, 5.403, 6.967], [6.835, 9.361, 7.994], [8.802, 9.311, 12.245], [9.721, 3.481, 10.208], [6.793, 7.977, 8.849], [0.389, 10.054, 5.459], [3.007, 0.001, 5.752], [6.118, 0.907, 13.327], [3.948, 2.685, 5.743], [3.891, 4.124, 9.08], [1.074, 7.456, 8.188], [0.328, 6.162, 5.422], [9.141, 1.09, 8.749], [9.542, 6.713, 6.3], [2.499, 0.687, 12.674], [3.537, 4.511, 7.516], [3.14, 8.73, 12.207], [6.488, 5.499, 10.327], [10.253, 4.991, 9.956], [3.166, 1.264, 7.907], [1.465, 8.93, 7.547], [10.449, 2.962, 11.562], [5.147, 10.349, 12.547], [2.218, 7.992, 5.223], [10.356, 0.724, 12.56], [7.866, 4.634, 14.576], [8.254, 5.712, 6.187], [1.441, 1.171, 10.374], [6.946, 0.243, 7.124], [1.198, 1.66, 11.947], [9.825, 8.876, 23.374], [2.821, 2.379, 21.805], [8.07, 4.783, 23.8], [8.074, 0.969, 22.285], [9.819, 2.381, 21.802], [4.572, 0.969, 22.288], [2.184, 4.617, 16.545], [6.524, 0.274, 14.789], [2.822, 7.627, 21.788], [1.073, 10.021, 23.805], [8.854, 3.605, 19.349], [8.076, 10.025, 23.806], [9.823, 5.099, 21.986], [6.324, 8.878, 23.377], [6.322, 10.354, 21.996], [1.075, 6.214, 22.268], [3.915, 4.429, 15.502], [7.974, 1.11, 20.227], [4.57, 10.024, 23.811], [2.866, 0.022, 18.152], [9.828, 7.627, 21.786], [2.824, 3.632, 23.386], [6.322, 3.635, 23.381], [8.071, 2.339, 23.757], [2.764, 6.269, 19.186], [9.821, 3.633, 23.384], [9.824, 10.353, 21.99], [2.259, 8.233, 18.977], [6.336, 0.088, 19.404], [0.664, 4.376, 13.442], [4.574, 2.337, 23.762], [4.472, 0.918, 20.148], [6.358, 7.167, 19.417], [1.073, 0.968, 22.284], [9.896, 1.715, 19.632], [0.955, 5.972, 20.08], [1.073, 7.578, 23.744], [9.716, 5.551, 19.131], [1.073, 4.777, 23.802], [0.567, 1.801, 16.52], [1.918, 2.905, 12.848], [2.93, 4.386, 18.517], [6.323, 5.1, 21.98], [8.076, 7.585, 23.739], [6.318, 2.38, 21.801], [2.825, 5.097, 21.988], [3.179, 9.654, 19.921], [8.074, 6.218, 22.266], [3.698, 8.848, 15.603], [4.574, 4.781, 23.802], [8.891, 7.02, 18.053], [2.823, 8.876, 23.376], [1.177, 0.871, 20.198], [8.786, 9.078, 17.804], [1.069, 2.334, 23.758], [1.414, 5.695, 14.774], [0.21, 5.202, 17.393], [1.006, 8.246, 14.873], [6.325, 7.63, 21.787], [6.374, 2.115, 18.481], [6.675, 4.97, 13.483], [7.584, 8.898, 19.499], [0.645, 2.634, 18.374], [2.688, 2.418, 16.763], [4.577, 7.584, 23.739], [5.009, 8.963, 19.628], [6.895, 3.519, 19.737], [2.823, 10.352, 21.992], [5.969, 7.328, 17.449], [6.193, 4.895, 18.567], [4.574, 6.216, 22.267], [2.144, 8.987, 16.913], [5.4, 7.023, 14.52], [2.795, 2.224, 18.973], [2.874, 7.493, 13.95], [7.197, 3.571, 15.626], [3.34, 2.378, 14.553], [7.928, 5.989, 20.195], [5.918, 8.825, 15.802], [6.761, 10.186, 17.463], [2.669, 6.601, 17.144], [10.049, 6.804, 16.024], [0.196, 8.669, 17.349], [10.138, 9.894, 14.575], [1.372, 0.171, 15.804], [7.49, 1.528, 16.394], [9.425, 1.337, 15.435], [1.024, 3.282, 15.233], [4.557, 6.357, 20.12], [8.524, 8.822, 15.807], [9.413, 0.614, 18.0], [5.786, 5.344, 16.429]]}, "structure_after_r2SCAN": {"cell_angstrom": [10.5, 10.5, 29.0], "elements": "O O Si O Si O Si O O O O Si O Si O O Si O O O O O O Si O O O O Si O O O Si Si Si O O Si O O Si O Si O O Si Si O O Si O Si Si O Si Si O O O O O O O O O O O Si O O Si Si Hf O O Hf O Hf Hf O O O O O O Hf O Hf O O O O O Hf Hf O Hf Hf O O Hf Hf O O Hf Hf Hf O O Hf O Hf O O O O O O Hf Hf O O O Hf O Hf O O O O O O O O O O O O Hf O O O Hf Hf O Tb Tb O Tb O Y O O Tb O Tb O Y O O O O O Tb", "tags": "11100011000100101010111111001111011110100100110001010000101110011011010122222211221222221121222212211121121121211122221212121121112111112112112111111111111111111111", "positions_angstrom": [[8.068, 3.462, 10.338], [3.861, 5.589, 9.776], [0.425, 6.221, 10.771], [10.055, 2.446, 8.985], [4.059, 4.326, 6.035], [10.076, 6.903, 7.827], [5.086, 6.385, 10.447], [7.619, 1.081, 12.389], [9.13, 8.247, 5.948], [6.52, 6.773, 7.79], [8.006, 0.011, 5.88], [3.678, 10.15, 11.794], [5.602, 4.932, 5.969], [1.937, 6.441, 5.727], [1.15, 7.299, 9.784], [5.473, 0.71, 6.618], [6.134, 6.371, 13.048], [7.048, 4.171, 8.022], [7.198, 7.412, 12.41], [9.766, 10.467, 7.733], [8.942, 0.431, 10.198], [5.449, 7.833, 9.81], [3.862, 0.395, 10.306], [2.869, 1.414, 9.506], [5.291, 3.371, 9.528], [9.689, 6.92, 11.584], [3.003, 5.303, 5.189], [2.064, 6.485, 7.352], [8.919, 0.363, 11.781], [9.333, 4.328, 13.684], [2.849, 3.053, 9.681], [4.828, 6.359, 12.056], [3.913, 1.186, 6.462], [8.413, 7.876, 11.468], [6.762, 4.069, 9.602], [5.285, 2.231, 13.309], [1.406, 5.693, 11.917], [9.46, 9.825, 6.243], [8.042, 5.961, 15.29], [7.665, 1.368, 8.075], [1.809, 9.397, 5.985], [8.036, 8.014, 9.895], [6.841, 5.403, 6.967], [6.835, 9.361, 7.994], [8.87, 9.277, 12.195], [9.716, 3.489, 10.188], [6.793, 7.977, 8.849], [0.389, 10.054, 5.459], [3.007, 0.001, 5.752], [6.145, 0.912, 13.148], [3.948, 2.685, 5.743], [3.883, 4.122, 9.078], [1.074, 7.456, 8.188], [0.328, 6.162, 5.422], [9.141, 1.09, 8.749], [9.542, 6.713, 6.3], [2.526, 0.581, 12.563], [3.537, 4.511, 7.516], [3.218, 8.639, 11.99], [6.476, 5.52, 10.278], [10.259, 4.99, 9.913], [3.166, 1.264, 7.907], [1.465, 8.93, 7.547], [10.468, 2.938, 11.51], [5.198, 10.274, 12.443], [2.218, 7.992, 5.223], [10.414, 0.688, 12.444], [7.935, 4.626, 14.387], [8.254, 5.712, 6.187], [1.453, 1.113, 10.274], [6.946, 0.243, 7.124], [1.253, 1.588, 11.843], [10.001, 8.917, 23.052], [2.997, 2.42, 21.483], [8.246, 4.824, 23.478], [8.249, 1.01, 21.963], [9.995, 2.422, 21.48], [4.748, 1.01, 21.966], [2.308, 4.575, 16.295], [6.523, 0.351, 14.637], [2.997, 7.667, 21.466], [1.249, 10.062, 23.484], [9.01, 3.635, 19.036], [8.252, 10.066, 23.484], [9.999, 5.14, 21.664], [6.499, 8.918, 23.056], [6.497, 10.394, 21.674], [1.25, 6.255, 21.946], [3.974, 4.377, 15.171], [8.142, 1.161, 19.909], [4.745, 10.065, 23.489], [3.058, 0.039, 17.834], [10.004, 7.668, 21.464], [2.999, 3.673, 23.064], [6.498, 3.676, 23.06], [8.246, 2.38, 23.435], [2.944, 6.288, 18.864], [9.997, 3.674, 23.062], [10.0, 10.394, 21.668], [2.423, 8.251, 18.625], [6.501, 0.097, 19.13], [0.747, 4.296, 13.284], [4.75, 2.378, 23.44], [4.639, 0.937, 19.851], [6.519, 7.2, 19.148], [1.249, 1.009, 21.962], [10.075, 1.765, 19.343], [1.146, 6.003, 19.774], [1.249, 7.619, 23.422], [9.89, 5.58, 18.869], [1.249, 4.818, 23.48], [0.702, 1.742, 16.32], [2.018, 2.841, 12.649], [3.157, 4.402, 18.236], [6.499, 5.141, 21.658], [8.252, 7.625, 23.417], [6.494, 2.42, 21.479], [3.0, 5.138, 21.666], [3.326, 9.672, 19.6], [8.249, 6.258, 21.944], [3.871, 8.847, 15.307], [4.75, 4.822, 23.48], [9.116, 7.068, 17.78], [2.998, 8.916, 23.054], [1.363, 0.885, 19.884], [8.931, 9.092, 17.51], [1.244, 2.375, 23.437], [1.482, 5.651, 14.581], [0.378, 5.228, 17.149], [1.218, 8.209, 14.636], [6.501, 7.671, 21.465], [6.498, 2.117, 18.193], [6.793, 4.921, 13.235], [7.757, 8.925, 19.229], [0.825, 2.708, 18.122], [2.825, 2.414, 16.536], [4.752, 7.624, 23.417], [5.165, 8.993, 19.333], [7.062, 3.506, 19.453], [2.999, 10.392, 21.67], [6.123, 7.35, 17.2], [6.348, 4.902, 18.341], [4.749, 6.257, 21.945], [2.327, 9.01, 16.58], [5.482, 6.915, 14.416], [2.994, 2.241, 18.728], [3.029, 7.338, 13.749], [7.246, 3.569, 15.419], [3.407, 2.249, 14.351], [8.113, 6.046, 19.89], [6.085, 8.81, 15.546], [6.964, 10.182, 17.202], [2.91, 6.563, 16.822], [10.159, 6.773, 15.738], [0.331, 8.766, 16.933], [10.315, 9.83, 14.394], [1.603, 0.217, 15.488], [7.628, 1.547, 16.154], [9.568, 1.302, 15.216], [1.118, 3.23, 15.03], [4.713, 6.398, 19.816], [8.611, 8.804, 15.52], [9.644, 0.641, 17.727], [5.799, 5.328, 16.221]]}, "notes_on_the_results": {"known_limit": "Where our DFT code holds a lanthanide's 4f shell in the core, it uses pslibrary's PAW files with an added f projector. That projector was set by agreement with VASP, so a repeat in VASP isn't wholly independent. "}, "run_times": ["melt and quench of 2 cells with the learned potential PET-MAD, 64 runs (164 atoms): 2,499 to 4,549 s each on 4 vCPUs (AMD EPYC, Intel Xeon).", "r²SCAN relaxation in our DFT code, 127 runs (164 atoms): 147 to 1,082 s each on 16 vCPUs (AMD EPYC, Intel Xeon).", "HSE06 single point in our DFT code, 4 runs (164 atoms): 562 to 1,181 s each on 16 vCPUs (AMD EPYC, Intel Xeon)."]}